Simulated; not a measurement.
{"formula": "LaZnAsO", "space_group": "P4/nmm", "property": "a calculation that gave no result", "of": {"calculation": "a core-hole calculation", "settings": {"element": "La", "functional": "hse06"}}, "method": {"name": "a core-hole calculation in HSE06, for the crystal as relaxed in r²SCAN", "program": "dft"}, "structure": {"origin_choice": 2, "cell": {"a": 4.09, "c": 9.109}, "sites": [["La", "2c", 0.25, 0.25, 0.3662], ["Zn", "2a", 0.75, 0.25, 0], ["As", "2c", 0.25, 0.25, 0.8314], ["O", "2b", 0.75, 0.25, 0.5]], "relaxed_in": "r²SCAN", "starting_structure": "a calculated one from the Materials Project"}, "ground_state": {"method": "r²SCAN", "program": "dft", "energy_above_hull_meV_per_atom": 0, "magnetic_order": "none"}, "notes_on_the_results": {"notes": ["The DFT code gave no binding energy, since with the hole the supercell's moments or occupations changed by more than it allows for a hole.", "The remaining notes are on the crystal's structure and ground state.", "At its size, the gap in r²SCAN is typically 20 to 40% too narrow, by our tests, and can be under half the real one."]}, "run_times": {"this_calculation": ["HSE06 single point (8 atoms, 64 k-points): 9 s on 16 vCPUs (AMD EPYC).", "r²SCAN DFPT permittivity and Born charges with their ground state (8 atoms, 216 k-points, further k-points of its own for the field's response): 21 s on 16 vCPUs (AMD EPYC).", "pydefect, image-charge correction: 1 s on 4 vCPUs (Intel Xeon).", "HSE06 ΔSCF core-level binding energy from a ground state and a spin-polarised core-hole run, with its final state rejected (64 atoms, 2×2×2 k-mesh): 1.7 h on 32 vCPUs (AMD EPYC).", "Together these used 56 vCPU-hours."]}}